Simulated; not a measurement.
{"formula": "Li4CeCu3F12", "space_group": "Im-3", "property": "orbital make-up of the electronic states", "method": {"name": "r²SCAN+U (U = 1 eV on Ce), with Löwdin's projections of the states", "program": "dft", "known_error": "We haven't tested it with a U on an f shell, and without a U another choice of orbitals often changes a share by 10 to 60% of itself, and typically moves a centre by 0.1 eV, or by 0.3 for an early metal's d and 0.7 for a metal's p."}, "notes": ["The DFT code projects the states on free atoms' orbitals, made orthogonal by Löwdin's method, and our own script averages over energy, so counts and shares are approximate.", "A shell's centre is the mean energy of the middle 80% of its filled states, over all its element's atoms, and its marks are the means around their 10% and 90% points. Its count includes its share of the bonds, so a formally empty shell has one too.", "What a shell has below the lowest energy that is counted, as in the 2s bands of N, O and F, is left out, so its count can be short.", "Energies are from the Fermi level, and states are counted down to −12 eV. A shell may have gaps between its marks, so its centre is a mean and needn't be a level. Weight in a distant band can pull a mark far out, and the centre too.", "The U lowers the filled states of the shell that it acts on and raises the empty ones, so these figures depend on its size.", "Densities of states are of both spins, and are converged to about 5%, except beside narrow peaks and in dips. Those at the Fermi level are averaged over about 0.1 eV, so beside a steep edge they take in its tail.", "The rest of the states lies in shells that aren't named, such as most elements' outer s, or in no orbital, as between the atoms. Most metals' empty p shells aren't projected on, so their neighbours' counts and shares take in part of that weight.", "The d shell of Ce is wide enough to take in part of the neighbours' states, so its weight in the filled states and at the Fermi level can be too high.", "These states are calculated without spin–orbit coupling, which would split Ce 4f.", "The remaining notes are on the crystal's structure and ground state.", "r²SCAN+U can choose the wrong magnetic order, or give one to a crystal that really has none."], "caution": "The crystal's structure or ground state is in some doubt; see the notes after the results.", "values": {"filled_shells": {"Ce 5d": {"electrons_per_atom": 0.9, "centre_eV": -6.51, "lower_mark_eV": -7.4, "upper_mark_eV": -4.3}, "Ce 4f": {"electrons_per_atom": 1.2, "centre_eV": -0.66, "lower_mark_eV": -4.1, "upper_mark_eV": -0.4}, "Cu 3d": {"electrons_per_atom": 9.4, "centre_eV": -2.51, "lower_mark_eV": -5.1, "upper_mark_eV": -1.9}, "F 2p": {"electrons_per_atom": 5.7, "centre_eV": -5.77, "lower_mark_eV": -7.2, "upper_mark_eV": -4.3}}, "states_at_the_fermi_level_per_eV_per_atom": 0.76, "mean_states_per_eV_per_atom_in_ranges_from_the_fermi_level": {"−1.5 to 0 eV": 0.067, "−0.3 to 0 eV": 0.17, "0 to 0.3 eV": 0.33, "0 to 1.5 eV": 0.067}, "shares_at_the_fermi_level_percent": {"Cu 3d": 79, "F 2p": 18, "Ce 5d": 1, "the rest": 2}, "states_at_the_fermi_level_per_eV_per_atom_of_its_element": {"Ce 5d": 0.078, "Ce 4f": 0.019, "Cu 3d": 4.01, "F 2p": 0.23}}, "structure": {"cell": {"a": 7.413}, "sites": [["Li", "8c", 0.25, 0.25, 0.25], ["Ce", "2a", 0, 0, 0], ["Cu", "6b", 0, 0.5, 0.5], ["F", "24g", 0, 0.1732, 0.2987]], "relaxed_in": "r²SCAN+U (U = 1 eV on Ce)", "starting_structure": "a calculated one from the Alexandria database"}, "ground_state": {"method": "r²SCAN+U", "program": "dft", "energy_above_hull_meV_per_atom": 27, "magnetic_order": "ferromagnetic", "kind_of_order_is_decided_in_this_method": false}, "notes_on_the_results": {"notes": ["Within 1.5 eV of the Fermi level the density of states, per eV and atom and averaged over about 0.1 eV, is highest (0.76) at the Fermi level. It stays above half of that from −0.08 to +0.08 eV. Unaveraged, it is under 0.002, as in a gap or a very light band, from about +0.06 to +1.61 eV.", "The remaining notes are on the crystal's structure and ground state.", "The magnetic order is undecided, since the lowest states are too close to rank with confidence.", "The electrons with a U may settle in several states, and this is the lowest that a search found in this cell.", "The ground state's Fermi level lies less than 0.1 eV above a gap of about 0.4 eV, with 1 electron between them for every 20 atoms, and less than 0.1 eV below a gap of about 1.6 eV, with 2 holes between them for every 20 atoms.", "The crystal comes out as a metal with its U, which suits insulators: a U favours moments, and an order of charges or orbitals that would open a gap can be missed."]}, "run_times": {"this_property": ["r²SCAN+U single point with density of states (20 atoms, 7×7×7 k-mesh, 13×13×13 k-mesh for the density of states, spin-polarised): 63 s on 16 vCPUs (Intel Xeon)."]}}